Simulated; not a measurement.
{"formula": "K2Cd2(SO4)3", "space_group": "P2_12_12_1", "property": "Bader charges", "method": {"name": "r²SCAN, with Bader's analysis of the density", "program": "our DFT code", "known_error": "In our tests on over 100 crystals, our DFT code's and VASP's mean charges of an element differed by 0.01 e in the median, and by about 0.3 e at most, in perchlorates, where our DFT code's match a calculation with all the electrons."}, "notes": ["A Bader charge is not an oxidation state: in a salt it's usually smaller, and in an alloy it also counts how the atoms share the space.", "Our own script averages the atoms' charges, and gives any maximum of the density on a bond between two like atoms of a non-metal or metalloid to those atoms.", "The remaining notes are on the crystal's structure and ground state.", "The gap in r²SCAN is typically 20 to 30% too narrow, by our tests."], "structure": {"cell": {"a": 10.165, "b": 10.211, "c": 10.307}, "sites": [["K", "4a", 0.0623, 0.0328, 0.0608], ["K", "4a", 0.1939, 0.33, 0.6853], ["Cd", "4a", 0.0723, 0.8959, 0.4096], ["Cd", "4a", 0.1686, 0.6967, 0.841], ["S", "4a", 0.0269, 0.2112, 0.3713], ["S", "4a", 0.132, 1.0006, 0.7147], ["S", "4a", 0.2504, 0.3871, 0.0055], ["O", "4a", 0.0136, 0.5793, 0.1758], ["O", "4a", 0.0308, 0.0981, 0.6826], ["O", "4a", 0.0385, 0.3024, 0.261], ["O", "4a", 0.074, 0.7615, 0.0382], ["O", "4a", 0.0761, 0.9009, 0.8043], ["O", "4a", 0.1177, 0.3301, 0.9882], ["O", "4a", 0.1571, 0.2015, 0.4357], ["O", "4a", 0.1553, 0.6902, 0.4269], ["O", "4a", 0.1798, 0.9336, 0.5957], ["O", "4a", 0.2078, 0.6092, 0.6428], ["O", "4a", 0.2447, 0.0683, 0.7758], ["O", "4a", 0.2449, 0.4764, 0.4565]], "relaxed_in": "r²SCAN", "starting_structure": "a measured one from the Crystallography Open Database"}, "values": {"mean_charges_e": {"K": 0.9, "Cd": 1.5, "S": 4.08, "O": -1.42}, "mean_basin_volumes_Å3": {"K": 19.6, "Cd": 14.4, "S": 3.5, "O": 15.7}}, "ground_state": {"method": "r²SCAN", "program": "our DFT code", "energy_above_hull_meV_per_atom": 0, "magnetic_order": "none"}, "run_times": {"this_property": ["Our DFT code, r²SCAN single point with Bader charges (76 atoms, 36 k-points): 2.7 min on 16 vCPUs (Intel Xeon)."]}}